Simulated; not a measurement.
{"formula": "Ta3V3Sn2", "space_group": "R32", "property": "relaxed structure and formation energy", "method": {"name": "r²SCAN", "program": "dft", "known_error": "On magnetic metals in our tests, it missed measured formation enthalpies by 0.08 eV per atom and volumes by 2% on average. Its competing phases and elements may have used any of our builds. Put on one zero, their energies agreed within 0.13 meV per atom in nine of ten, but about one magnetic run in fifty ended in another state."}, "notes": ["A learned potential took the relaxation's first steps, and DFT finished it. No distortion of lower symmetry was looked for, except any that an order of spins or orbitals brings, so the crystal may be unstable against one.", "The values with spin–orbit coupling rest on a further run, with no atom moved and the spins started along c. All the others leave it out.", "The hull is built from a list of measured and predicted phases of these elements, in the same method. Most of those were relaxed by a learned potential and then loosely by DFT, which in a few left the potential's cell as it was.", "In our tests the cohesive energies of 22 transition metals missed by 0.4 eV per atom on average, and a compound carries its elements' errors in proportion.", "The states at the Fermi level are averaged over about 0.1 eV.", "The formation energy is relative to bcc Ta, bcc V and grey Sn.", "Our list of phases has no other structure of this formula, so none was compared.", "r²SCAN puts grey tin, the reference for Sn, about 0.1 eV per atom too far below white tin, the metal (against the real difference in Mehl et al., arXiv:2010.07168). So a metal's formation energy can be about 0.1 eV too high for each Sn atom, as our fit to measured intermetallics also finds, with a wide scatter. That changes its energy above the hull only where elemental Sn is a competing phase.", "r²SCAN can give a metal moments that are too large, or that the real one lacks, and can choose the wrong order."], "caution": "Some of these results are doubtful; see the notes after them.", "values": {"formation_energy_eV_per_atom": -0.085, "energy_above_hull_meV_per_atom": 49, "cohesive_energy_eV_per_atom": 5.64, "band_gap_eV": 0.0, "states_at_fermi_level_per_eV_per_atom": 0.99, "unenhanced_sommerfeld_coefficient_mJ_per_K2_per_mol_of_atoms": 2.33, "density_g_per_cm3": 11.4, "volume_Å3_per_atom": 16.99, "magnetic_order": "antiferromagnetic", "kind_of_order_is_decided_in_this_method": false, "net_moment_μB_per_formula_unit": 0.0, "formation_energy_with_spin_orbit_eV_per_atom": -0.088, "band_gap_with_spin_orbit_eV": 0.0, "states_at_fermi_level_with_spin_orbit_per_eV_per_atom": 1.01, "dimensions_of_bonding": 3, "is_polar": false, "nearest_neighbours_Å": {"Ta–V": 2.57, "V–Sn": 2.84}, "neighbours": {"Ta": "6 V (2 at 2.57, 2 at 3.05 and 2 at 3.23 Å, the nearest two 177° apart), 4 Sn (2 at 2.89 and 2 at 2.93 Å) and 4 Ta (2 at 3.10 and 2 at 3.13 Å)", "V": "6 Ta (2 at 2.57, 2 at 3.05 and 2 at 3.23 Å), 4 Sn (2 at 2.84 and 2 at 2.86 Å) and 2 V at 3.05 Å", "Sn": "6 V (3 at 2.84 and 3 at 2.86 Å) and 6 Ta (3 at 2.89 and 3 at 2.93 Å) [icosahedron]"}, "lowest_mixture_of_other_formulas": [{"formula": "V2Sn", "space_group": "I4/mmm", "share_of_atoms": 0.504, "formation_energy_eV_per_atom": -0.17, "structure_is_from": "OQMD"}, {"formula": "Ta13Sn3", "space_group": "Pmmm", "share_of_atoms": 0.438, "formation_energy_eV_per_atom": -0.091, "structure_is_from": "our own calculations"}, {"formula": "TaV2", "space_group": "P6_3/mmc", "share_of_atoms": 0.059, "formation_energy_eV_per_atom": -0.136, "structure_is_by_analogy": true}], "energy_above_that_mixture_meV_per_atom": 49}, "structure": {"cell": {"a": 7.33, "c": 8.764}, "sites": [["Ta", "9d", 0.244, 0, 0], ["V", "9e", 0.7345, 0, 0.5], ["Sn", "6c", 0, 0, 0.2641]], "relaxed_in": "r²SCAN", "before_relaxation": {"source": "a calculated one from the Open Quantum Materials Database", "space_group": "R32", "cell": {"a": 7.355, "c": 8.741}, "sites": [["Ta", "9d", 0.2443, 0, 0], ["V", "9e", 0.7284, 0, 0.5], ["Sn", "6c", 0, 0, 0.2681]]}}, "notes_on_the_results": {"notes": ["The TaV₂ in the mixture lies 15 meV per atom below a measured form, which is in space group Fd-3m (COD 1527465).", "The magnetic order is undecided, since the lowest states are too close to rank with confidence.", "In its magnetic order, a distortion strains the crystal by up to 0.3%, which is averaged out in the structure that is given."]}, "run_times": {"relaxation_and_ground_state": ["The learned potential PET-OMat, first guess at the structure, which DFT may not use (8 atoms): 14 s on 4 vCPUs (AMD EPYC).", "r²SCAN single point, 6 runs: from 9 s (8 atoms, 256 k-points, light settings) to 55 s (8 atoms, 686 k-points, spin-polarised) on 4 vCPUs (AMD EPYC), summing to 2.9 min.", "r²SCAN single point, 8 runs (spin-polarised): from 13 s (8 atoms, 864 k-points) to 77 s (16 atoms, 432 k-points) on 16 vCPUs (AMD EPYC), summing to 4.2 min.", "r²SCAN relaxation, 2 runs (spin-polarised): 17 s (8 atoms, 275 k-points, 6 steps) and 55 s (16 atoms, 135 k-points, 5 steps) on 16 vCPUs (AMD EPYC).", "r²SCAN single point (16 atoms, 128 k-points, spin-polarised, light settings): 79 s on 16 vCPUs (AMD EPYC).", "r²SCAN single point with band energies (16 atoms, 432 k-points, bands at 233 k-points, spin-polarised): 2.5 min on 16 vCPUs (AMD EPYC).", "r²SCAN single point with density of states (16 atoms, 64 k-points, 512-point k-mesh for the density of states, spin-polarised): 51 s on 16 vCPUs (AMD EPYC).", "r²SCAN+SOC single point with density of states (16 atoms, 64 k-points, 512-point k-mesh for the density of states): 1.8 min on 16 vCPUs (AMD EPYC).", "Together these used 3.4 vCPU-hours."]}}